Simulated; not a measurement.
{"formula": "(PCl6)(P5N4Cl12)", "space_group": "P2_1/m", "property": "electric field gradients and quadrupole couplings", "method": {"name": "r²SCAN+rVV10", "program": "dft", "known_error": "In our tests on 74 crystals, 83 quadrupole couplings of various elements lay typically 10% from the measured ones, and within 25% four times in five, though small ones can be far off."}, "notes": ["The gradients are for atoms at rest. Vzz is the tensor's principal value of largest size. A coupling is the size of eQVzz/h, for the isotope's tabulated quadrupole moment Q (Stone, IAEA, INDC(NDS)-0833, 2021). A site's number counts its element's sites in the structure's order.", "The remaining notes are on the crystal's structure and ground state.", "In a crystal of molecules, the gap in r²SCAN+rVV10 was typically 35 to 45% narrower than by G₀W₀ in our tests."], "values": {"sites": {"P1": {"Vzz_1e21_V_per_m2": 0.39, "asymmetry": 0.57}, "P2": {"Vzz_1e21_V_per_m2": -6.54, "asymmetry": 0.27}, "P3": {"Vzz_1e21_V_per_m2": -1.51, "asymmetry": 0.46}, "P4": {"Vzz_1e21_V_per_m2": -6.31, "asymmetry": 0.15}, "P5": {"Vzz_1e21_V_per_m2": -6.27, "asymmetry": 0.14}, "N1": {"Vzz_1e21_V_per_m2": 6.0, "asymmetry": 0.23, "isotope": "14N", "quadrupole_coupling_size_MHz": 2.97, "highest_NQR_line_MHz": 2.4}, "N2": {"Vzz_1e21_V_per_m2": 6.09, "asymmetry": 0.25, "isotope": "14N", "quadrupole_coupling_size_MHz": 3.01, "highest_NQR_line_MHz": 2.45}, "N3": {"Vzz_1e21_V_per_m2": 5.91, "asymmetry": 0.32, "isotope": "14N", "quadrupole_coupling_size_MHz": 2.92, "highest_NQR_line_MHz": 2.43}, "Cl1": {"Vzz_1e21_V_per_m2": 30.6, "asymmetry": 0.04, "Vzz_axis": "towards a neighbouring P", "isotope": "35Cl", "quadrupole_coupling_size_MHz": 60.4, "highest_NQR_line_MHz": 30.2}, "Cl2": {"Vzz_1e21_V_per_m2": 30.7, "asymmetry": 0.07, "Vzz_axis": "towards a neighbouring P", "isotope": "35Cl", "quadrupole_coupling_size_MHz": 60.6, "highest_NQR_line_MHz": 30.3}, "Cl3": {"Vzz_1e21_V_per_m2": 29.8, "asymmetry": 0.03, "Vzz_axis": "towards a neighbouring P", "isotope": "35Cl", "quadrupole_coupling_size_MHz": 58.9, "highest_NQR_line_MHz": 29.5}, "Cl4": {"Vzz_1e21_V_per_m2": 30.7, "asymmetry": 0.05, "Vzz_axis": "towards a neighbouring P", "isotope": "35Cl", "quadrupole_coupling_size_MHz": 60.6, "highest_NQR_line_MHz": 30.3}, "Cl5": {"Vzz_1e21_V_per_m2": 30.2, "asymmetry": 0.02, "Vzz_axis": "towards a neighbouring P", "isotope": "35Cl", "quadrupole_coupling_size_MHz": 59.6, "highest_NQR_line_MHz": 29.8}, "Cl6": {"Vzz_1e21_V_per_m2": 30.8, "asymmetry": 0.05, "Vzz_axis": "towards a neighbouring P", "isotope": "35Cl", "quadrupole_coupling_size_MHz": 60.8, "highest_NQR_line_MHz": 30.4}, "Cl7": {"Vzz_1e21_V_per_m2": 31.2, "asymmetry": 0.02, "Vzz_axis": "towards a neighbouring P", "isotope": "35Cl", "quadrupole_coupling_size_MHz": 61.7, "highest_NQR_line_MHz": 30.8}, "Cl8": {"Vzz_1e21_V_per_m2": 29.7, "asymmetry": 0.05, "Vzz_axis": "towards a neighbouring P", "isotope": "35Cl", "quadrupole_coupling_size_MHz": 58.8, "highest_NQR_line_MHz": 29.4}, "Cl9": {"Vzz_1e21_V_per_m2": 29.7, "asymmetry": 0.04, "Vzz_axis": "towards a neighbouring P", "isotope": "35Cl", "quadrupole_coupling_size_MHz": 58.6, "highest_NQR_line_MHz": 29.3}, "Cl10": {"Vzz_1e21_V_per_m2": 29.6, "asymmetry": 0.05, "Vzz_axis": "towards a neighbouring P", "isotope": "35Cl", "quadrupole_coupling_size_MHz": 58.4, "highest_NQR_line_MHz": 29.2}}}, "structure": {"cell": {"a": 7.659, "b": 21.291, "c": 8.285, "beta": 90.8}, "sites": [["P", "2a", 0, 0, 0], ["P", "2e", 0.0795, 0.25, 0.5349], ["P", "2e", 0.4535, 0.25, 0.5761], ["P", "2e", 0.4959, 0.25, 0.9342], ["P", "4f", 0.4681, 0.6204, 0.5069], ["N", "2e", 0.2695, 0.25, 0.4786], ["N", "2e", 0.4116, 0.25, 0.7663], ["N", "4f", 0.4319, 0.6902, 0.4739], ["Cl", "2e", 0.3134, 0.25, 0.1012], ["Cl", "2e", 0.9237, 0.25, 0.3416], ["Cl", "4f", 0.0104, 0.1761, 0.6669], ["Cl", "4f", 0.0209, 0.5205, 0.2546], ["Cl", "4f", 0.0327, 0.0993, 0.0502], ["Cl", "4f", 0.2568, 0.58, 0.5931], ["Cl", "4f", 0.2791, 0.51, 0.9812], ["Cl", "4f", 0.3442, 0.1015, 0.331], ["Cl", "4f", 0.3531, 0.6762, 0.0117], ["Cl", "4f", 0.4655, 0.07, 0.6853]], "relaxed_in": "r²SCAN+rVV10", "starting_structure": "a measured one from the Crystallography Open Database"}, "ground_state": {"method": "r²SCAN+rVV10", "program": "dft", "energy_above_hull_meV_per_atom": 10, "magnetic_order": "none"}, "notes_on_the_results": {"notes": ["By Löwdin's projections, Cl4's p orbital along the axis of Vzz holds 1.43 electrons, and the two across it 1.96 each on average; Cl6's p orbital along the axis of Vzz holds 1.37 electrons, and the two across it 1.91 each on average; Cl7's p orbital along the axis of Vzz holds 1.43 electrons, and the two across it 1.96 each on average. These counts move charge from anions to cations, so they compare only between sites with like neighbours, and to about 0.03 electron. In our tests such counts followed large changes of a gradient, but not always those of about 10%."]}, "run_times": {"this_property": ["r²SCAN+rVV10 single point with electric field gradients (56 atoms, 30 k-points): 73 s on 16 vCPUs (Intel Xeon).", "r²SCAN+rVV10 single point (56 atoms, 30 k-points): 65 s on 16 vCPUs (Intel Xeon).", "Together these used 37 vCPU-minutes."]}}